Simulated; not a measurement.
{"formula": "MnTi2Te6", "space_group": "C2/m", "property": "electric field gradients and quadrupole couplings", "method": {"name": "r²SCAN+rVV10", "program": "dft", "known_error": "In our tests on 74 crystals, none a known magnet or with a U, 83 quadrupole couplings lay typically 10% from the measured ones, but small ones can be far off, and in four salts with nearly degenerate d orbitals Fe's Mössbauer splittings were mostly 1.6 to 3 times too large."}, "notes": ["The gradients are for atoms at rest. Vzz is the tensor's principal value of largest size. A coupling is the size of eQVzz/h, for the isotope's tabulated quadrupole moment Q (Stone, IAEA, INDC(NDS)-0833, 2021). A site's number counts its element's sites in the structure's order.", "Spin–orbit coupling is left out, which can move the gradients at and beside Te. In our tests it moved some heavy elements' by next to nothing, and Bi's in Bi₂Se₃ by over half.", "The gradients are those of the magnetic state, whose order, uneven filling of the orbitals or slight distortion can give a site a gradient or an asymmetry that the structure's symmetry forbids. Where it makes a site's atoms differ, the largest is given. An NQR line leaves out the hyperfine field of that order, which would split it.", "The remaining notes are on the crystal's structure and ground state.", "r²SCAN+rVV10 can give a metal moments that are too large, or that the real one lacks, and can choose the wrong order."], "caution": "Some of these results are doubtful; see the notes after them.", "structure": {"cell": {"a": 14.449, "b": 3.832, "c": 9.23, "beta": 107.03}, "sites": [["Mn", "2a", 0, 0, 0], ["Ti", "4i", 0.329, 0, 0.6628], ["Te", "4i", 0.0279, 0, 0.3038], ["Te", "4i", 0.3119, 0, 0.3571], ["Te", "4i", 0.3607, 0, 0.9711]], "relaxed_in": "r²SCAN+rVV10", "starting_structure": "a calculated one from the Alexandria database"}, "values": {"sites": {"Mn": {"Vzz_1e21_V_per_m2": 1.59, "asymmetry": 0.38, "Vzz_axis": "at 24° to its shortest bond (to Te)", "isotope": "55Mn", "quadrupole_coupling_size_MHz": 12.7, "highest_NQR_line_MHz": 3.71}, "Ti": {"Vzz_1e21_V_per_m2": -2.09, "asymmetry": 0.48, "isotope": "49Ti", "quadrupole_coupling_size_MHz": 12.5, "highest_NQR_line_MHz": 2.62}, "Te1": {"Vzz_1e21_V_per_m2": 18.3, "asymmetry": 0.45}, "Te2": {"Vzz_1e21_V_per_m2": -5.73, "asymmetry": 0.09}, "Te3": {"Vzz_1e21_V_per_m2": -17.9, "asymmetry": 0.32}}}, "ground_state": {"method": "r²SCAN+rVV10", "program": "dft", "energy_above_hull_meV_per_atom": 18, "magnetic_order": "ferromagnetic"}, "notes_on_the_results": {"notes": ["By Löwdin's projections, Mn's d orbitals hold 5.53 electrons, and dxy + dx²−y² − (dxz + dyz)/2 − dz² is +0.02, with z along the axis of Vzz. These counts move charge from anions to cations, so they compare only between sites with like neighbours, and to about 0.03 electron. A positive imbalance makes Vzz more positive, but uneven p orbitals, which aren't counted, often outweigh it.", "At Ti, Te1, Te2 and Te3, a coarser mesh of k-points may change the gradient by up to a quarter, or by 0.04 × 10²¹ V/m² where it is small."]}, "run_times": {"this_property": ["r²SCAN+rVV10 single point with electric field gradients, 2 runs (9 atoms, spin-polarised): 1.7 min (960 k-points) and 3.0 min (1,620 k-points) on 16 vCPUs (AMD EPYC).", "r²SCAN+rVV10 single point (9 atoms, 432 k-points, spin-polarised): 52 s on 16 vCPUs (AMD EPYC).", "Together these used 88 vCPU-minutes."]}}